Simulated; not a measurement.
{"formula": "NaSm3SiS7", "space_group": "P6_3", "property": "surface energy and band edges", "of": {"face": "(1 0 -1 0)", "termination": "half a plane of Na, with S at 0.79 Å beneath it as cut"}, "method": {"name": "r²SCAN on a slab, with HSE06 for the band edges that are marked so", "program": "our DFT code", "known_error": "In our tests on ten faces, ionisation energies were on average 0.4 eV off in HSE06 and 0.8 in r²SCAN, and up to 1.1 and 1.7 too low (MgO), and seven faces' affinities 0.3 and 0.4 eV off on average, and up to 0.9 and 1.2; the surface energy is untested."}, "notes": ["The cut leaves half of one plane on each side, and a face that ends in a whole plane can have very different values.", "The cut breaks 10.3 Na–S (2.71 to 2.72 Å) and 10.3 Sm–S (2.88 to 3.02 Å) bonds per nm², for the two new faces together.", "The band edges leave out the 4f levels of Sm, which may really lie in the gap and set the ionisation energy or the affinity.", "The slab is bare and stoichiometric. A learned potential (PET-OMat) chose its cut and starting positions, from which r²SCAN relaxed it, with its middle held. A reconstruction may have been missed.", "The remaining notes are on the crystal's structure and ground state.", "Sm is calculated as trivalent, with its 4f electrons held in the core, so their moment and levels are left out. Its PAW file is pslibrary's, regenerated with an added f projector that was set by agreement with VASP.", "Sm's empty 4f level may really lie below the conduction band, and narrow the gap.", "The gap in r²SCAN is usually too narrow, unless a real 4f level lies inside it."], "values": {"surface_energy_J_per_m2": 0.65, "ionisation_energy_eV": 4.2, "electron_affinity_eV": 1.85, "ionisation_energy_hse06_eV": 4.57, "electron_affinity_hse06_eV": 1.65, "gap_at_face_eV": 2.36, "tensile_surface_stress_averaged_over_directions_N_per_m": 0.7, "outer_atoms_move_out_from_slab_middle_A": {"Na": 0.23}}, "structure": {"cell": {"a": 10.153, "c": 5.735}, "sites": [["Na", "2a", 0, 0, 0], ["Sm", "6c", 0.1255, 0.3609, 0.2697], ["Si", "2b", "1/3", "2/3", 0.8582], ["S", "2b", "1/3", "2/3", 0.4918], ["S", "6c", 0.0898, 0.2585, 0.7488], ["S", "6c", 0.1129, 0.5901, 0.0045]], "relaxed_in": "r²SCAN", "starting_structure": "a calculated one from the Materials Project", "slab": {"atoms": 72, "thickness_A": 26.4, "surface_cell": {"a": 5.73, "b": 10.15, "gamma": 90.0}}}, "ground_state": {"method": "r²SCAN", "program": "our DFT code", "energy_above_hull_meV_per_atom": 24, "magnetic_order_without_4f_moments": "none"}, "notes_on_the_results": {"notes": ["Another cut of this face gives 0.7 J/m²."]}, "run_times": {"this_property": ["The learned potential PET-OMat, first guess at the structure, which DFT may not use (24 atoms): 10 s on 4 vCPUs (Intel Xeon).", "The learned potential PET-OMat, screening and relaxations of candidate slabs, 5 runs (at most 128 atoms): from 60 s (1 face) to 6.8 min (13 faces) on 16 vCPUs (AMD EPYC), summing to 12 min.", "Our DFT code, r²SCAN relaxation in a fixed cell, 6 runs (cell with vacuum): from 21 s (48 atoms, 6 k-points, 6 steps) to 1.7 min (72 atoms, 3 k-points, 8 steps) on 16 vCPUs, summing to 6.2 min.", "Our DFT code, r²SCAN single point, 20 runs: from 17 s (48 atoms, 8 k-points, cell with vacuum) to 29 min (120 atoms, 25 k-points, cell with vacuum) on 16 vCPUs, summing to 88 min.", "Our DFT code, r²SCAN single point, 5 runs (24 atoms): from 28 s (20 k-points) to 49 s (28 k-points) on 4 vCPUs (Intel Xeon), summing to 3.3 min.", "Our DFT code, r²SCAN single point with band energies, 3 runs (8 k-points, bands at 18 k-points, cell with vacuum): from 2.0 min (72 atoms) to 4.0 min (96 atoms) on 16 vCPUs (Intel Xeon), summing to 8.0 min.", "Our DFT code, r²SCAN single point with band energies, 2 runs (24 atoms, bands at 1 k-point): 25 s (16 k-points) and 39 s (36 k-points) on 4 vCPUs (Intel Xeon).", "Our DFT code, HSE06 single point with band energies (24 atoms, 36 k-points, bands at 2 k-points): 6.1 min on 16 vCPUs (Intel Xeon).", "Our DFT code, HSE06 single point, 3 runs (cell with vacuum): from 31 min (48 atoms, 6 k-points) to 86 min (72 atoms, 3 k-points) on 16 vCPUs (Intel Xeon), summing to 2.7 h.", "Together these used 75 vCPU-hours.", "These runs were for 7 cuts of its faces together."]}}